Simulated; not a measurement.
{"formula": "CuGaSeS", "space_group": "I2_12_12_1", "property": "point defect", "of": {"defect": "N on S's site"}, "method": {"name": "HSE06 supercell at one k-point, with the atoms held where r²SCAN left them after a search in PBEsol, and corrected for its size", "program": "VASP 6.6.1, with our DFT code for the band gap and the permittivities, and pydefect 0.10.1 for the correction", "known_error": "Only two deep acceptors' levels were checked, which were 0.06 and 0.13 eV deeper than measured."}, "notes": ["Charges from +1 to −1 were calculated, in a supercell of 48 atoms whose images lie 10.2 Å apart. There, at one mean-value k-point, away from Γ, VASP relaxed ten defect structures with PBEsol, and then, with r²SCAN, the best at each charge that the defect held. A relaxation stops, often at its first step in the second functional, once it is predicted to gain under 4 meV more in the first or 8 meV in the second, and that gain is counted. One that runs out of steps may have up to 50 meV left. The size correction (after Kumagai and Oba) uses a static permittivity of 10.4 to 11.2 by axis.", "Only the nearest neighbours are listed, so longer bonds may be left out.", "The remaining notes are on the crystal's structure and ground state.", "r²SCAN puts Cu's and Ag's filled d levels too high, so such a compound's gap is typically 0.6 to 1.1 eV too narrow, and can close."], "caution": "Some of these results are doubtful; see the notes after them.", "values": {"host_band_gap_eV": 1.74, "stable_charges": [0, -1], "transition_levels": [{"charges": "0/-1", "above_valence_band_eV": null, "below_conduction_band_eV": null}]}, "structure": {"cell": {"a": 5.437, "b": 5.477, "c": 10.821}, "sites": [["Cu", "4c", 0, 0.25, 0.1101], ["Ga", "4c", 0, 0.25, 0.6216], ["Se", "4a", 0.7593, 0, 0.25], ["S", "4b", 0.25, 0.9949, 0]], "relaxed_in": "r²SCAN", "starting_structure": "a calculated one from the Materials Project"}, "ground_state": {"method": "r²SCAN", "program": "our DFT code", "energy_above_hull_meV_per_atom": 8, "magnetic_order": "none"}, "notes_on_the_results": {"notes": ["VASP then ran HSE06 on two of the defect's structures and on the perfect cell, with the atoms held. Those are the states that were stable in r²SCAN or might become so, and the hybrid hasn't tested any other charge. The valence-band top is the perfect cell's highest level, moved by r²SCAN's step from its k-point to the true top, and the gap of 1.7 eV is HSE06's by our DFT code.", "A carrier that is widely spread in r²SCAN isn't shown to be localised in the hybrid. In so small a cell its exchange with itself and the size correction then make its level too deep, so that isn't settled. In our tests such acceptors came out 0.15 to 0.35 eV deeper than measured.", "As the Fermi level rises through the gap, the defect's charge goes from 0 to −1. (0/−1) isn't settled, and came out 0.41 eV above the valence-band top and 1.33 eV below the conduction-band bottom. No positive state was found to be stable in the gap.", "Counting from the valence-band top, the study from r²SCAN's energies, in the same gap, has (0/−1) at 0.16 eV.", "At a charge of −1, it has 2 Ga at 1.91 Å and 2 Cu at 1.98 Å, where S had 2 Cu at 2.28 Å and 2 Ga at 2.32 Å. At a charge of 0, with one unpaired electron and 63% of the atoms' spin on two Cu and one N, it has 2 Ga at 1.92 Å and 2 Cu at 1.97 Å, where S had 2 Cu at 2.28 Å and 2 Ga at 2.32 Å."]}, "run_times": {"this_property": ["Our DFT code, r²SCAN single point (8 atoms, 72 k-points): 7 s on 4 vCPUs (Intel Xeon 6975P-C).", "Our DFT code, HSE06 single point with band energies (8 atoms, 5×5×5 k-mesh, bands at 1 k-point): 80 s on 16 vCPUs (AMD EPYC).", "Our DFT code, r²SCAN single point with band energies (8 atoms, 128 k-points, bands at 4 k-points): 19 s on 4 vCPUs (AMD EPYC).", "Our DFT code, r²SCAN DFPT Γ-point phonons, permittivity and Born charges with their ground state (8 atoms, 128 k-points, 10×10×10 k-mesh for the density and further k-points of its own for the field's response): 81 s on 16 vCPUs (AMD EPYC).", "pydefect, finite-size charge corrections, 10 runs: 2 to 3 s each on 4 vCPUs, summing to 22 s.", "Its runs, timed or not, include those on the perfect crystal, and the semilocal search for the defect's structures."]}}